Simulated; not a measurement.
{"formula": "Ba4Sb6O19", "space_group": "I23", "property": "band gap", "method": {"name": "HSE06, without phonons or spin–orbit coupling, but for the values that name the coupling", "program": "dft", "known_error": "In our tests on 31 oxides and halides of Zn, Cd, Ga, In, Ge, Sn or Sb, HSE06's gap was nearly always narrower than the measured one, by 0.55 eV on average."}, "notes": ["The change that spin–orbit coupling makes to the gap is from HSE06 made self-consistent with it."], "values": {"band_gap_eV": 2.78, "gap_type": "direct", "valence_top_at": "Γ", "conduction_bottom_at": "Γ", "least_direct_gap_eV": 2.78, "band_gap_with_spin_orbit_eV": 2.76, "least_direct_gap_with_spin_orbit_eV": 2.76}, "structure": {"cell": {"a": 9.558}, "sites": [["Ba", "8c", 0.1518, 0.1518, 0.1518], ["Sb", "12e", 0.1596, 0.5, 0], ["O", "2a", 0, 0, 0], ["O", "12d", 0.363, 0, 0], ["O", "24f", 0.0179, 0.2907, 0.6575]], "relaxed_in": "r²SCAN", "starting_structure": "a calculated one from the Alexandria database"}, "ground_state": {"method": "r²SCAN", "program": "dft", "energy_above_hull_meV_per_atom": 0, "band_gap_eV": 1.86, "band_gap_with_spin_orbit_eV": 1.84, "magnetic_order": "none"}, "run_times": {"this_property": ["HSE06 single point, 2 runs (29 atoms): 42 s (2×2×2 k-mesh) and 55 s (3×3×3 k-mesh) on 16 vCPUs.", "HSE06+SOC single point (29 atoms, 2×2×2 k-mesh): 7.6 min on 16 vCPUs (AMD EPYC).", "Together these used 2.5 vCPU-hours."]}}